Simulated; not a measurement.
{"series": "The ions of HfCl2X, in the gas", "what_changes": "the ligand X", "about": "These values are gathered from the members' own records, and the series may have further members that aren't given here. A pair of members is compared in the methods that have both. The methods disagree on it if two put it in opposite orders, each by more than any stated margin, and it's otherwise too close to tell if one is within that margin. Signs are counted likewise. A percentage is null where the mean size is within the margin. Agreement between methods doesn't show that they're right.", "quantities": [{"quantity": "the vertical ionisation energy, in eV", "methods_and_checks": ["Single points in PySCF, in a triple-zeta basis with diffuse functions (quadruple zeta for CCSD(T)), on ωB97X-D3(BJ) structures, with a shared spin–orbit shift and, unless the value is vertical, zero-point energy. A member may never have been made. The check that follows covers only the members that are marked as within it. On 24 measured vertical ionisation energies of transition metals' compounds (d⁰ and d¹⁰ halides and oxides, metallocenes and two carbonyls), ωB97M-V is off by a mean of 0.22 eV (2.3%), which passes the limit of 5% that was set beforehand, as do its trends."], "members": [{"member": "HfCpCl2 (X = Cp)", "ωB97M-V": 6.82, "PBE0-D3(BJ)": 6.85, "r²SCAN-D4": 6.92, "B2GP-PLYP-D3(BJ)": 6.79, "CCSD(T)": 6.84}, {"member": "HfHCl2 (X = H)", "ωB97M-V": 7.97, "PBE0-D3(BJ)": 8.02, "r²SCAN-D4": 8.09, "B2GP-PLYP-D3(BJ)": 7.97, "CCSD(T)": 7.95}, {"member": "HfMeCl2 (X = Me)", "ωB97M-V": 7.64, "PBE0-D3(BJ)": 7.67, "r²SCAN-D4": 7.74, "B2GP-PLYP-D3(BJ)": 7.64, "CCSD(T)": 7.65}, {"member": "HfEtCl2 (X = Et)", "ωB97M-V": 7.53, "PBE0-D3(BJ)": 7.55, "r²SCAN-D4": 7.61, "B2GP-PLYP-D3(BJ)": 7.53, "CCSD(T)": 7.54}, {"member": "HfFCl2 (X = F)", "ωB97M-V": 8.14, "PBE0-D3(BJ)": 8.19, "r²SCAN-D4": 8.23, "B2GP-PLYP-D3(BJ)": 8.13, "CCSD(T)": 8.12}, {"member": "HfCl3 (X = Cl)", "ωB97M-V": 8.03, "PBE0-D3(BJ)": 8.06, "r²SCAN-D4": 8.1, "B2GP-PLYP-D3(BJ)": 8.01, "CCSD(T)": 8.01}, {"member": "HfCl2Br (X = Br)", "ωB97M-V": 7.97, "PBE0-D3(BJ)": 7.97, "r²SCAN-D4": 8.01, "B2GP-PLYP-D3(BJ)": 7.91, "CCSD(T)": 7.93}, {"member": "HfCl2I (X = I)", "ωB97M-V": 7.84, "PBE0-D3(BJ)": 7.81, "r²SCAN-D4": 7.85, "B2GP-PLYP-D3(BJ)": 7.73, "CCSD(T)": 7.75}, {"member": "HfCl2(NH2) (X = NH2, amido)", "ωB97M-V": 7.3, "PBE0-D3(BJ)": 7.34, "r²SCAN-D4": 7.39, "B2GP-PLYP-D3(BJ)": 7.28, "CCSD(T)": 7.29}, {"member": "HfCl2(NMe2) (X = NMe2, dimethylamido)", "ωB97M-V": 6.99, "PBE0-D3(BJ)": 7.01, "r²SCAN-D4": 7.06, "B2GP-PLYP-D3(BJ)": 6.93, "CCSD(T)": 6.96}, {"member": "HfCl2(NEtMe) (X = NEtMe, ethylmethylamido)", "ωB97M-V": 6.94, "PBE0-D3(BJ)": 6.95, "r²SCAN-D4": 7.01, "B2GP-PLYP-D3(BJ)": 6.88, "CCSD(T)": 6.91}, {"member": "HfCl2(NEt2) (X = NEt2, diethylamido)", "ωB97M-V": 6.9, "PBE0-D3(BJ)": 6.9, "r²SCAN-D4": 6.95, "B2GP-PLYP-D3(BJ)": 6.83}, {"member": "HfCl2(OH) (X = OH, hydroxo)", "ωB97M-V": 7.58, "PBE0-D3(BJ)": 7.64, "r²SCAN-D4": 7.69, "B2GP-PLYP-D3(BJ)": 7.58, "CCSD(T)": 7.58}, {"member": "HfCl2(OMe) (X = OMe, methoxo)", "ωB97M-V": 7.38, "PBE0-D3(BJ)": 7.41, "r²SCAN-D4": 7.46, "B2GP-PLYP-D3(BJ)": 7.34, "CCSD(T)": 7.36}, {"member": "HfCl2(OEt) (X = OEt, ethoxo)", "ωB97M-V": 7.31, "PBE0-D3(BJ)": 7.34, "r²SCAN-D4": 7.39, "B2GP-PLYP-D3(BJ)": 7.27, "CCSD(T)": 7.29}, {"member": "HfCl2(OiPr) (X = OiPr, isopropoxo)", "ωB97M-V": 7.26, "PBE0-D3(BJ)": 7.29, "r²SCAN-D4": 7.34, "B2GP-PLYP-D3(BJ)": 7.22, "CCSD(T)": 7.24}, {"member": "HfCl2(OtBu) (X = OtBu, tert-butoxo)", "ωB97M-V": 7.22, "PBE0-D3(BJ)": 7.24, "r²SCAN-D4": 7.29, "B2GP-PLYP-D3(BJ)": 7.16}], "agreement": {"margin": 0.05, "all methods": {"on_each_member's_sign": {"agree": 17, "disagree": 0}, "on_each_pair's_order": {"agree": 125, "disagree": 0, "too_close_to_tell": 11}}, "PBE0-D3(BJ) against ωB97M-V": {"on_each_member's_sign": {"agree": 17, "disagree": 0}, "on_each_pair's_order": {"agree": 125, "disagree": 0, "too_close_to_tell": 11}, "mean_difference": 0.0247, "mean_absolute_difference_as_percent_of_the_mean_size": 0.4, "mean_absolute_difference_in_changes_between_members_as_percent_of_their_mean_size": 4.7}, "r²SCAN-D4 against ωB97M-V": {"on_each_member's_sign": {"agree": 17, "disagree": 0}, "on_each_pair's_order": {"agree": 125, "disagree": 0, "too_close_to_tell": 11}, "mean_difference": 0.0771, "mean_absolute_difference_as_percent_of_the_mean_size": 1.0, "mean_absolute_difference_in_changes_between_members_as_percent_of_their_mean_size": 5.8}, "B2GP-PLYP-D3(BJ) against ωB97M-V": {"on_each_member's_sign": {"agree": 17, "disagree": 0}, "on_each_pair's_order": {"agree": 126, "disagree": 0, "too_close_to_tell": 10}, "mean_difference": -0.0365, "mean_absolute_difference_as_percent_of_the_mean_size": 0.5, "mean_absolute_difference_in_changes_between_members_as_percent_of_their_mean_size": 7.1}, "CCSD(T) against ωB97M-V": {"on_each_member's_sign": {"agree": 15, "disagree": 0}, "on_each_pair's_order": {"agree": 99, "disagree": 0, "too_close_to_tell": 6}, "mean_difference": -0.0187, "mean_absolute_difference_as_percent_of_the_mean_size": 0.3, "mean_absolute_difference_in_changes_between_members_as_percent_of_their_mean_size": 5.5}}}, {"quantity": "the adiabatic ionisation energy, in eV", "methods_and_checks": ["Single points in PySCF, in a triple-zeta basis with diffuse functions (quadruple zeta for CCSD(T)), on ωB97X-D3(BJ) structures, with a shared spin–orbit shift and, unless the value is vertical, zero-point energy. A member may never have been made. Each ion has the lowest form that any start reached. Other isomers weren't searched for, and may lie lower. The check that follows covers only the members that are marked as within it. On 23 measured adiabatic ionisation energies of transition metals' compounds (small oxides, carbonyls, Cp compounds and three monofluorides), ωB97M-V is off by a mean of 0.22 eV (2.9%), which passes the limit of 5% that was set beforehand, as do its trends."], "members": [{"member": "HfCpCl2 (X = Cp)", "ωB97M-V": 6.72, "PBE0-D3(BJ)": 6.74, "r²SCAN-D4": 6.81, "B2GP-PLYP-D3(BJ)": 6.71, "CCSD(T)": 6.77}, {"member": "HfHCl2 (X = H)", "ωB97M-V": 7.57, "PBE0-D3(BJ)": 7.55, "r²SCAN-D4": 7.58, "B2GP-PLYP-D3(BJ)": 7.56, "CCSD(T)": 7.58}, {"member": "HfMeCl2 (X = Me)", "ωB97M-V": 7.26, "PBE0-D3(BJ)": 7.22, "r²SCAN-D4": 7.24, "B2GP-PLYP-D3(BJ)": 7.24, "CCSD(T)": 7.29}, {"member": "HfEtCl2 (X = Et)", "note": "HfEtCl2⁺ has 1 new Hf–C contact at a bonding distance (2.52 Å) and 1 new Hf–H contact at a bonding distance (2.15 Å). So this value isn't comparable with an intact ion's.", "ωB97M-V": 6.7, "PBE0-D3(BJ)": 6.69, "r²SCAN-D4": 6.7, "B2GP-PLYP-D3(BJ)": 6.68, "CCSD(T)": 6.74}, {"member": "HfFCl2 (X = F)", "ωB97M-V": 7.86, "PBE0-D3(BJ)": 7.86, "r²SCAN-D4": 7.87, "B2GP-PLYP-D3(BJ)": 7.86, "CCSD(T)": 7.89}, {"member": "HfCl3 (X = Cl)", "ωB97M-V": 7.78, "PBE0-D3(BJ)": 7.75, "r²SCAN-D4": 7.78, "B2GP-PLYP-D3(BJ)": 7.75, "CCSD(T)": 7.8}, {"member": "HfCl2Br (X = Br)", "ωB97M-V": 7.72, "PBE0-D3(BJ)": 7.68, "r²SCAN-D4": 7.71, "B2GP-PLYP-D3(BJ)": 7.67, "CCSD(T)": 7.73}, {"member": "HfCl2I (X = I)", "ωB97M-V": 7.64, "PBE0-D3(BJ)": 7.57, "r²SCAN-D4": 7.6, "B2GP-PLYP-D3(BJ)": 7.54, "CCSD(T)": 7.61}, {"member": "HfCl2(NH2) (X = NH2, amido)", "ωB97M-V": 7.09, "PBE0-D3(BJ)": 7.08, "r²SCAN-D4": 7.12, "B2GP-PLYP-D3(BJ)": 7.08, "CCSD(T)": 7.12}, {"member": "HfCl2(NMe2) (X = NMe2, dimethylamido)", "ωB97M-V": 6.8, "PBE0-D3(BJ)": 6.8, "r²SCAN-D4": 6.83, "B2GP-PLYP-D3(BJ)": 6.76, "CCSD(T)": 6.82}, {"member": "HfCl2(NEtMe) (X = NEtMe, ethylmethylamido)", "note": "HfCl2(NEtMe)⁺ has 2 new Hf–C contacts at a bonding distance (2.43, 2.62 Å) and 1 new Hf–H contact at a bonding distance (2.36 Å). So this value isn't comparable with an intact ion's.", "ωB97M-V": 6.41, "PBE0-D3(BJ)": 6.39, "r²SCAN-D4": 6.42, "B2GP-PLYP-D3(BJ)": 6.37, "CCSD(T)": 6.46}, {"member": "HfCl2(NEt2) (X = NEt2, diethylamido)", "note": "HfCl2(NEt2)⁺ has 1 new Hf–C contact at a bonding distance (2.44 Å) and 1 new Hf–H contact at a bonding distance (2.36 Å). So this value isn't comparable with an intact ion's.", "ωB97M-V": 6.29, "PBE0-D3(BJ)": 6.28, "r²SCAN-D4": 6.31, "B2GP-PLYP-D3(BJ)": 6.26}, {"member": "HfCl2(OH) (X = OH, hydroxo)", "ωB97M-V": 7.33, "PBE0-D3(BJ)": 7.33, "r²SCAN-D4": 7.36, "B2GP-PLYP-D3(BJ)": 7.34, "CCSD(T)": 7.37}, {"member": "HfCl2(OMe) (X = OMe, methoxo)", "ωB97M-V": 7.12, "PBE0-D3(BJ)": 7.11, "r²SCAN-D4": 7.13, "B2GP-PLYP-D3(BJ)": 7.09, "CCSD(T)": 7.14}, {"member": "HfCl2(OEt) (X = OEt, ethoxo)", "ωB97M-V": 7.03, "PBE0-D3(BJ)": 7.02, "r²SCAN-D4": 7.04, "B2GP-PLYP-D3(BJ)": 7.0, "CCSD(T)": 7.05}, {"member": "HfCl2(OiPr) (X = OiPr, isopropoxo)", "ωB97M-V": 6.96, "PBE0-D3(BJ)": 6.95, "r²SCAN-D4": 6.96, "B2GP-PLYP-D3(BJ)": 6.92, "CCSD(T)": 6.99}, {"member": "HfCl2(OtBu) (X = OtBu, tert-butoxo)", "ωB97M-V": 6.92, "PBE0-D3(BJ)": 6.9, "r²SCAN-D4": 6.92, "B2GP-PLYP-D3(BJ)": 6.87}], "agreement": {"margin": 0.05, "all methods": {"on_each_member's_sign": {"agree": 17, "disagree": 0}, "on_each_pair's_order": {"agree": 131, "disagree": 0, "too_close_to_tell": 5}}, "PBE0-D3(BJ) against ωB97M-V": {"on_each_member's_sign": {"agree": 17, "disagree": 0}, "on_each_pair's_order": {"agree": 132, "disagree": 0, "too_close_to_tell": 4}, "mean_difference": -0.0165, "mean_absolute_difference_as_percent_of_the_mean_size": 0.3, "mean_absolute_difference_in_changes_between_members_as_percent_of_their_mean_size": 3.9}, "r²SCAN-D4 against ωB97M-V": {"on_each_member's_sign": {"agree": 17, "disagree": 0}, "on_each_pair's_order": {"agree": 131, "disagree": 0, "too_close_to_tell": 5}, "mean_difference": 0.0106, "mean_absolute_difference_as_percent_of_the_mean_size": 0.3, "mean_absolute_difference_in_changes_between_members_as_percent_of_their_mean_size": 5.0}, "B2GP-PLYP-D3(BJ) against ωB97M-V": {"on_each_member's_sign": {"agree": 17, "disagree": 0}, "on_each_pair's_order": {"agree": 131, "disagree": 0, "too_close_to_tell": 5}, "mean_difference": -0.0294, "mean_absolute_difference_as_percent_of_the_mean_size": 0.4, "mean_absolute_difference_in_changes_between_members_as_percent_of_their_mean_size": 4.8}, "CCSD(T) against ωB97M-V": {"on_each_member's_sign": {"agree": 15, "disagree": 0}, "on_each_pair's_order": {"agree": 101, "disagree": 0, "too_close_to_tell": 4}, "mean_difference": 0.0247, "mean_absolute_difference_as_percent_of_the_mean_size": 0.4, "mean_absolute_difference_in_changes_between_members_as_percent_of_their_mean_size": 4.0}}}, {"quantity": "the adiabatic electron affinity, in eV", "methods_and_checks": ["Single points in PySCF, in a triple-zeta basis with diffuse functions (quadruple zeta for CCSD(T)), on ωB97X-D3(BJ) structures, with a shared spin–orbit shift and, unless the value is vertical, zero-point energy. A member may never have been made. Each ion has the lowest form that any start reached. Other isomers weren't searched for, and may lie lower. The check that follows covers only the members that are marked as within it. On 36 measured adiabatic electron affinities of transition metals' compounds (mostly oxides and carbonyls, with only two halides), ωB97M-V is off by a mean of 0.20 eV (9.8%), which passes the limit of 12% that was set beforehand, as do its trends."], "members": [{"member": "HfCpCl2 (X = Cp)", "note": "The methods disagree on the spin of HfCpCl2⁻: the triplet is lower in r²SCAN-D4, by up to 0.02 eV. The relaxed HfCpCl2⁻ is taken as the singlet in every method.", "ωB97M-V": 0.72, "PBE0-D3(BJ)": 0.68, "r²SCAN-D4": 0.66, "B2GP-PLYP-D3(BJ)": 0.78, "CCSD(T)": 0.85}, {"member": "HfHCl2 (X = H)", "ωB97M-V": 1.05, "PBE0-D3(BJ)": 1.01, "r²SCAN-D4": 1.04, "B2GP-PLYP-D3(BJ)": 1.06, "CCSD(T)": 1.19}, {"member": "HfMeCl2 (X = Me)", "ωB97M-V": 1.03, "PBE0-D3(BJ)": 0.92, "r²SCAN-D4": 0.85, "B2GP-PLYP-D3(BJ)": 1.06, "CCSD(T)": 1.19}, {"member": "HfEtCl2 (X = Et)", "ωB97M-V": 1.05, "PBE0-D3(BJ)": 0.92, "r²SCAN-D4": 0.85, "B2GP-PLYP-D3(BJ)": 1.07, "CCSD(T)": 1.2}, {"member": "HfFCl2 (X = F)", "ωB97M-V": 1.34, "PBE0-D3(BJ)": 1.2, "r²SCAN-D4": 1.09, "B2GP-PLYP-D3(BJ)": 1.32, "CCSD(T)": 1.43}, {"member": "HfCl3 (X = Cl)", "ωB97M-V": 1.34, "PBE0-D3(BJ)": 1.2, "r²SCAN-D4": 1.1, "B2GP-PLYP-D3(BJ)": 1.33, "CCSD(T)": 1.45}, {"member": "HfCl2Br (X = Br)", "ωB97M-V": 1.35, "PBE0-D3(BJ)": 1.21, "r²SCAN-D4": 1.12, "B2GP-PLYP-D3(BJ)": 1.34, "CCSD(T)": 1.46}, {"member": "HfCl2I (X = I)", "ωB97M-V": 1.38, "PBE0-D3(BJ)": 1.23, "r²SCAN-D4": 1.13, "B2GP-PLYP-D3(BJ)": 1.35, "CCSD(T)": 1.48}, {"member": "HfCl2(NH2) (X = NH2, amido)", "ωB97M-V": 0.94, "PBE0-D3(BJ)": 0.82, "r²SCAN-D4": 0.74, "B2GP-PLYP-D3(BJ)": 0.98, "CCSD(T)": 1.09}, {"member": "HfCl2(NMe2) (X = NMe2, dimethylamido)", "ωB97M-V": 0.85, "PBE0-D3(BJ)": 0.72, "r²SCAN-D4": 0.64, "B2GP-PLYP-D3(BJ)": 0.84, "CCSD(T)": 0.97}, {"member": "HfCl2(NEtMe) (X = NEtMe, ethylmethylamido)", "ωB97M-V": 0.84, "PBE0-D3(BJ)": 0.71, "r²SCAN-D4": 0.63, "B2GP-PLYP-D3(BJ)": 0.84, "CCSD(T)": 0.98}, {"member": "HfCl2(NEt2) (X = NEt2, diethylamido)", "ωB97M-V": 0.84, "PBE0-D3(BJ)": 0.7, "r²SCAN-D4": 0.62, "B2GP-PLYP-D3(BJ)": 0.84}, {"member": "HfCl2(OH) (X = OH, hydroxo)", "ωB97M-V": 1.05, "PBE0-D3(BJ)": 0.96, "r²SCAN-D4": 0.88, "B2GP-PLYP-D3(BJ)": 1.06, "CCSD(T)": 1.17}, {"member": "HfCl2(OMe) (X = OMe, methoxo)", "ωB97M-V": 0.95, "PBE0-D3(BJ)": 0.84, "r²SCAN-D4": 0.75, "B2GP-PLYP-D3(BJ)": 0.95, "CCSD(T)": 1.07}, {"member": "HfCl2(OEt) (X = OEt, ethoxo)", "ωB97M-V": 0.94, "PBE0-D3(BJ)": 0.83, "r²SCAN-D4": 0.74, "B2GP-PLYP-D3(BJ)": 0.94, "CCSD(T)": 1.07}, {"member": "HfCl2(OiPr) (X = OiPr, isopropoxo)", "ωB97M-V": 0.94, "PBE0-D3(BJ)": 0.82, "r²SCAN-D4": 0.74, "B2GP-PLYP-D3(BJ)": 0.93, "CCSD(T)": 1.06}, {"member": "HfCl2(OtBu) (X = OtBu, tert-butoxo)", "ωB97M-V": 0.94, "PBE0-D3(BJ)": 0.81, "r²SCAN-D4": 0.74, "B2GP-PLYP-D3(BJ)": 0.93}], "agreement": {"margin": 0.05, "all methods": {"on_each_member's_sign": {"agree": 17, "disagree": 0}, "on_each_pair's_order": {"agree": 107, "disagree": 0, "too_close_to_tell": 29}}, "PBE0-D3(BJ) against ωB97M-V": {"on_each_member's_sign": {"agree": 17, "disagree": 0}, "on_each_pair's_order": {"agree": 108, "disagree": 0, "too_close_to_tell": 28}, "mean_difference": -0.116, "mean_absolute_difference_as_percent_of_the_mean_size": 11.2, "mean_absolute_difference_in_changes_between_members_as_percent_of_their_mean_size": 14.6}, "r²SCAN-D4 against ωB97M-V": {"on_each_member's_sign": {"agree": 17, "disagree": 0}, "on_each_pair's_order": {"agree": 107, "disagree": 0, "too_close_to_tell": 29}, "mean_difference": -0.19, "mean_absolute_difference_as_percent_of_the_mean_size": 18.4, "mean_absolute_difference_in_changes_between_members_as_percent_of_their_mean_size": 26.3}, "B2GP-PLYP-D3(BJ) against ωB97M-V": {"on_each_member's_sign": {"agree": 17, "disagree": 0}, "on_each_pair's_order": {"agree": 111, "disagree": 0, "too_close_to_tell": 25}, "mean_difference": 0.00412, "mean_absolute_difference_as_percent_of_the_mean_size": 1.5, "mean_absolute_difference_in_changes_between_members_as_percent_of_their_mean_size": 11.0}, "CCSD(T) against ωB97M-V": {"on_each_member's_sign": {"agree": 15, "disagree": 0}, "on_each_pair's_order": {"agree": 86, "disagree": 0, "too_close_to_tell": 19}, "mean_difference": 0.126, "mean_absolute_difference_as_percent_of_the_mean_size": 12.0, "mean_absolute_difference_in_changes_between_members_as_percent_of_their_mean_size": 9.7}}}, {"quantity": "the peak of the total cross section for ionisation by electrons, in Å²", "methods_and_checks": ["The binary-encounter-Bethe (BEB) model, on PySCF's Hartree–Fock orbitals with its threshold moved to DFT's ionisation energy, or on G₀W₀'s levels from ωB97X-D3(BJ). Both have core potentials beyond Ne. On 1 measured peak cross section of a transition metal's compound, BEB on Hartree–Fock's levels is off by 0.30 Å² (2.0%), but that is too few to judge."], "members": [{"member": "HfCpCl2 (X = Cp)", "BEB on Hartree–Fock's levels": 20.6, "BEB on G₀W₀'s levels": 23.3}, {"member": "HfHCl2 (X = H)", "BEB on Hartree–Fock's levels": 10.9, "BEB on G₀W₀'s levels": 12.0}, {"member": "HfMeCl2 (X = Me)", "BEB on Hartree–Fock's levels": 13.4, "BEB on G₀W₀'s levels": 15.0}, {"member": "HfEtCl2 (X = Et)", "BEB on Hartree–Fock's levels": 16.0, "BEB on G₀W₀'s levels": 17.9}, {"member": "HfFCl2 (X = F)", "BEB on Hartree–Fock's levels": 10.7, "BEB on G₀W₀'s levels": 12.0}, {"member": "HfCl3 (X = Cl)", "BEB on Hartree–Fock's levels": 13.0, "BEB on G₀W₀'s levels": 14.5}, {"member": "HfCl2Br (X = Br)", "BEB on Hartree–Fock's levels": 13.8, "BEB on G₀W₀'s levels": 15.4}, {"member": "HfCl2I (X = I)", "BEB on Hartree–Fock's levels": 15.1, "BEB on G₀W₀'s levels": 16.6}, {"member": "HfCl2(NH2) (X = NH2, amido)", "BEB on Hartree–Fock's levels": 12.9, "BEB on G₀W₀'s levels": 14.5}, {"member": "HfCl2(NMe2) (X = NMe2, dimethylamido)", "BEB on Hartree–Fock's levels": 17.8, "BEB on G₀W₀'s levels": 20.0}, {"member": "HfCl2(NEtMe) (X = NEtMe, ethylmethylamido)", "BEB on Hartree–Fock's levels": 20.3, "BEB on G₀W₀'s levels": 22.9}, {"member": "HfCl2(NEt2) (X = NEt2, diethylamido)", "BEB on Hartree–Fock's levels": 22.7, "BEB on G₀W₀'s levels": 25.7}, {"member": "HfCl2(OH) (X = OH, hydroxo)", "BEB on Hartree–Fock's levels": 12.0, "BEB on G₀W₀'s levels": 13.5}, {"member": "HfCl2(OMe) (X = OMe, methoxo)", "BEB on Hartree–Fock's levels": 14.3, "BEB on G₀W₀'s levels": 16.2}, {"member": "HfCl2(OEt) (X = OEt, ethoxo)", "BEB on Hartree–Fock's levels": 16.7, "BEB on G₀W₀'s levels": 18.9}, {"member": "HfCl2(OiPr) (X = OiPr, isopropoxo)", "BEB on Hartree–Fock's levels": 19.1, "BEB on G₀W₀'s levels": 21.7}, {"member": "HfCl2(OtBu) (X = OtBu, tert-butoxo)", "BEB on Hartree–Fock's levels": 21.5, "BEB on G₀W₀'s levels": 24.4}], "agreement": {"BEB on G₀W₀'s levels against BEB on Hartree–Fock's levels": {"on_each_member's_sign": {"agree": 17, "disagree": 0}, "on_each_pair's_order": {"agree": 134, "disagree": 0, "too_close_to_tell": 2}, "mean_difference": 1.98, "mean_absolute_difference_as_percent_of_the_mean_size": 12.4, "mean_absolute_difference_in_changes_between_members_as_percent_of_their_mean_size": 15.4}}}, {"quantity": "the mean static electronic polarisability, in Å³", "methods_and_checks": ["ωB97M-V without its VV10 term, in PySCF, with all electrons in x2c-TZVPPall and diffuse functions. The polarisability is the electronic part alone, from the dipole in small static fields. The check that follows covers only the members that are marked as within it. On 16 measured polarisabilities (of hydrides, halides, three metallocenes and OsO4), ωB97M-V is off by a mean of 0.31 Å³ (3.6%), which passes the limit of 6% that was set beforehand, as do its trends."], "members": [{"member": "HfCpCl2 (X = Cp)", "ωB97M-V": 17.7}, {"member": "HfHCl2 (X = H)", "ωB97M-V": 11.2}, {"member": "HfMeCl2 (X = Me)", "ωB97M-V": 13.0}, {"member": "HfEtCl2 (X = Et)", "ωB97M-V": 14.8}, {"member": "HfFCl2 (X = F)", "ωB97M-V": 10.5}, {"member": "HfCl3 (X = Cl)", "ωB97M-V": 12.6}, {"member": "HfCl2Br (X = Br)", "ωB97M-V": 13.7}, {"member": "HfCl2I (X = I)", "ωB97M-V": 15.6}, {"member": "HfCl2(NH2) (X = NH2, amido)", "ωB97M-V": 12.4}, {"member": "HfCl2(NMe2) (X = NMe2, dimethylamido)", "ωB97M-V": 16.3}, {"member": "HfCl2(NEtMe) (X = NEtMe, ethylmethylamido)", "ωB97M-V": 18.0}, {"member": "HfCl2(NEt2) (X = NEt2, diethylamido)", "ωB97M-V": 19.7}, {"member": "HfCl2(OH) (X = OH, hydroxo)", "ωB97M-V": 11.4}, {"member": "HfCl2(OMe) (X = OMe, methoxo)", "ωB97M-V": 13.6}, {"member": "HfCl2(OEt) (X = OEt, ethoxo)", "ωB97M-V": 15.4}, {"member": "HfCl2(OiPr) (X = OiPr, isopropoxo)", "ωB97M-V": 17.3}, {"member": "HfCl2(OtBu) (X = OtBu, tert-butoxo)", "ωB97M-V": 19.0}]}]}